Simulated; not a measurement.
{"formula": "Rh2TiAl", "space_group": "I4/mmm", "property": "surface energy and work function", "of": {"face": "(1 0 1)", "termination": "half a plane of Ti, with Rh at 0.87 Å beneath it as cut"}, "method": {"name": "r²SCAN on a slab", "program": "dft", "known_error": "In our r²SCAN tests, work functions were 0.2 eV too low on average and up to 0.7 (37 faces of 16 crystals), and five elements' mean surface energies within 21% of measurement; compounds' are untested."}, "notes": ["The surface stress is rough: in our test on one face of a metal, it went from 0.8 to 1.9 N/m with the mesh and the thickness.", "The cut leaves half of one plane on each side, and a face that ends in a whole plane can have very different values.", "The cut breaks 24.9 Rh–Ti (2.64 Å), 12.5 Rh–Al (2.64 Å), 12.5 Rh–Rh (2.92 Å) and 12.5 Ti–Al (2.92 Å) bonds per nm², for the two new faces together.", "The slab is bare and stoichiometric. A learned potential (PET-OMat) chose its cut and starting positions, from which r²SCAN relaxed it. A reconstruction may have been missed, and no other thickness was tried."], "values": {"surface_energy_J_per_m2": 2.53, "work_function_eV": 3.25, "tensile_surface_stress_averaged_over_directions_N_per_m": 1.5, "outer_atoms_move_out_from_slab_middle_A": {"Ti": -0.21}}, "structure": {"cell": {"a": 4.134, "c": 6.566}, "sites": [["Rh", "4d", 0, 0.5, 0.25], ["Ti", "2a", 0, 0, 0], ["Al", "2b", 0, 0, 0.5]], "relaxed_in": "r²SCAN", "starting_structure": "a calculated one from the Open Quantum Materials Database", "slab": {"atoms": 32, "thickness_A": 14.0, "surface_cell": {"a": 4.13, "b": 7.76, "gamma": 90.0}}}, "ground_state": {"method": "r²SCAN", "program": "dft", "energy_above_hull_meV_per_atom": 0, "magnetic_order": "none"}, "notes_on_the_results": {"notes": ["Another cut of this face gives 2.42 J/m², as the mean of its two sides.", "Another cut of this face gives 2.44 J/m², as the mean of its two sides."]}, "run_times": {"this_property": ["The learned potential PET-OMat, first guess at the structure, which DFT may not use (4 atoms): 7 s on 4 vCPUs (Intel Xeon).", "The learned potential PET-OMat, screening and relaxations of candidate slabs, 3 runs (at most 112 atoms): from 23 s (1 face) to 97 s (14 faces) on 16 vCPUs, summing to 2.6 min.", "r²SCAN relaxation in a fixed cell (28 atoms, 63 k-points, cell with vacuum, 5 steps): 35 s on 16 vCPUs (AMD EPYC).", "r²SCAN single point, 2 runs: 19 s (4 atoms, 3,900 k-points) and 87 s (28 atoms, 130 k-points, cell with vacuum) on 4 vCPUs (AMD EPYC 9R45).", "r²SCAN relaxation in a fixed cell, 6 runs (cell with vacuum): from 13 s (20 atoms, 81 k-points, 5 steps) to 2.0 min (32 atoms, 45 k-points, 6 steps) on 16 vCPUs, summing to 5.1 min.", "r²SCAN single point, 8 runs: from 16 s (8 atoms, 2,000 k-points) to 2.7 min (40 atoms, 100 k-points, cell with vacuum) on 16 vCPUs, summing to 8.8 min.", "r²SCAN single point, 2 runs (4 atoms): 47 s (3,920 k-points) and 64 s (3,724 k-points) on 4 vCPUs (Intel Xeon).", "Together these used 4.8 vCPU-hours.", "These runs were for 7 cuts of its faces together."]}}